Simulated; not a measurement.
{"title": "Diffusion of Ni through IrSi, by Si vacancies", "series": ["Guests in IrSi, on the Si site", "Ni in silicides, on a non-metal's site"], "method": "Plane-wave PAW DFT in our DFT code, in a neutral periodic cell of the ideal crystal, of fixed size, at 0 K, with no zero-point energy or spin–orbit coupling. The learned potential PET-OMat-S 1.0 proposed starting structures, and gives none of the values. r²SCAN relaxed them with quicker settings: a 2×2×2 k-mesh, a smearing of 0.2 eV, coarser grids, larger cores for a host's late metals, and plane waves that fade out around 390 eV. r²SCAN's energies are single points at those structures, on a 6×6×5 mesh (interpolated from a coarser one) with that cutoff at 570 eV and a search for lower electronic and magnetic states, and are extrapolated from a smearing of 0.1 eV to none. PBEsol, RPBE and optB86b-vdW gave single points on the coarse mesh, with spin only where r²SCAN has moments and with those structures stretched to each one's own lattice, and take r²SCAN's correction for the mesh.", "search": "The potential found 36 forms and tried 104 paths between them. r²SCAN then made 23 relaxations, screened the saddles that could matter by single points, and made 12 climbing-image elastic bands, from bent starts. No saddle's vibrations were calculated. The search allows one vacancy, within 4.9 Å of the guest, and at most one host atom on a wrong site, so it leaves out clusters of vacancies. This is diffusion through the perfect lattice, while in a real film grain boundaries are often much faster.", "definitions": "The migration barrier is the highest saddle of the lowest path found on which the guest can travel without end, over the defect's lowest form. The pair has to travel as a whole, so the vacancy must also get round the guest, or leave it and come back. A binding energy is positive where the two attract. The activation energies are the highest saddle over the lone guest on its site, with and without the cost of making the vacancy, and hold at low temperature while few guests are paired. But where a vacancy costs less than the binding energy, most guests on these sites are paired in equilibrium, so the one with equilibrium vacancies counts from the pair, and equals the migration barrier. Clusters aren't allowed for. A guest that prefers another sort of site has to pay that difference too. A removed host atom goes to a reservoir at either of two limits. Each is where the host meets that pure element (face-centred cubic Ir; diamond-cubic Si) or, if that comes first, where the other element's vacancies cost nothing. Each method has its own limits, which are named as in r²SCAN. These are outer bounds, which ignore antisites, the host's other compounds and any that the guest would form. A relaxation volume is by how much the defect would swell the crystal at a fixed shape (which the bulk modulus also assumes), and directions are on the conventional cell's three axes.", "known_errors": "Against measurements, the main method's activation energies with equilibrium vacancies, taken at a pure element's chemical potential or midway between the two and not at these records' narrower limits, were 51% off on average (2.25 eV, and at worst 101% too high, for Mo in MoSi₂) for 10 cases in TiC, ZrC, NbC, NiAl, MoSi₂, TiSi₂, CoSi₂ and TiN, and 9 were too high. That misses our mark for the values. The other functionals erred alike. The cell's size and the search's limits explain a part. The rest, which wasn't tested, is probably that real samples are off stoichiometry, and diffuse by clusters of defects or along boundaries. So diffusion in a real film may be many decades faster. The barrier wasn't checked apart from the other terms. In tests, a final mesh 1.6 times as dense moved 9 barriers by 0.01 eV on average (0.4% of their size, and 0.03 eV at most), and 21 vacancies' formation energies by 0.03 eV on average (1.4% of their size, and 0.13 eV at most). Cells of twice the size moved 14 barriers by 0.09 eV on average (3.0% of their size, and 0.39 eV at most), and 12 vacancies' formation energies by 0.07 eV on average (2.3% of their size, and 0.29 eV at most). VASP in our DFT code's place moved 7 barriers by 0.01 eV on average (0.3% of their size, and 0.02 eV at most), and 4 vacancies' formation energies by 0.01 eV on average (0.3% of their size, and 0.02 eV at most). The search can miss a lower path or form. Of 53 routes that a test searched again, twice as hard and with other potentials, 4 ended with a saddle or a resting form over 0.1 eV lower, and 2 with one that much higher, by up to 23% of the barrier. Binding energies are less sure in proportion. The denser mesh moved 7 of them by 0.03 eV on average (9% of their size, and 0.06 eV at most), and the larger cells moved 10 by 0.04 eV (10%, and 0.14 eV at most).", "doubts": ["Some of these results are doubtful; see the notes after them."], "host": {"name": "IrSi", "structure": "MnP type", "space_group": "Pnma (62)", "r²SCAN lattice constants, Å": [5.54, 3.259, 6.265], "r²SCAN bulk modulus, GPa": 242, "supercell": "96 sites, at least 11.61 Å from their images", "formation energy, eV per atom": {"r²SCAN": -0.73, "PBEsol": -0.73, "RPBE": -0.66, "optB86b-vdW": -0.65}, "r²SCAN mean Bader charges, e": {"Ir": -1.32, "Si": 1.32}, "r²SCAN chemical potentials, in eV from the pure elements'": {"Ir-rich": {"Ir": 0.0, "Si": -1.46}, "Si-rich": {"Ir": -1.46, "Si": 0.0}}}, "values": {"migration barrier, eV": {"r²SCAN": 0.61, "PBEsol": 0.52, "RPBE": 0.52, "optB86b-vdW": 0.54}, "vacancy's formation energy, eV": {"against pure Si": {"PBEsol": 3.62, "RPBE": 3.24, "optB86b-vdW": 3.47}, "Ir-rich": {"PBEsol": 2.17, "RPBE": 1.91, "optB86b-vdW": 2.17}, "Si-rich": {"PBEsol": 3.62, "RPBE": 3.24, "optB86b-vdW": 3.47}}, "activation energy with equilibrium vacancies, eV": {"Ir-rich": {"PBEsol": 2.54, "RPBE": 2.16, "optB86b-vdW": 2.46}, "Si-rich": {"r²SCAN": 3.95, "PBEsol": 3.99, "RPBE": 3.49, "optB86b-vdW": 3.76}}, "binding energy of the lowest pair, eV": {"r²SCAN": 0.17, "PBEsol": 0.16, "RPBE": 0.27, "optB86b-vdW": 0.25}, "activation energy at a fixed concentration of vacancies, eV": {"r²SCAN": 0.44, "PBEsol": 0.37, "RPBE": 0.25, "optB86b-vdW": 0.29}, "r²SCAN binding energy of a pair 4.87 Å apart, partly with the quicker settings, eV": 0.0, "the path's highest hop that moves the guest": {"in which": "the guest moves 2.44 Å", "its top over the lowest pair, eV": {"r²SCAN": 0.35, "PBEsol": 0.29, "RPBE": 0.31, "optB86b-vdW": 0.34}}, "directions": "That barrier is for travel along [0 1 0] or any equivalent. A vacancy that goes further than 4.9 Å from the guest wasn't tried, and might open more directions at that barrier.", "migration barrier in all three dimensions (an upper bound), eV": {"r²SCAN": 1.54, "PBEsol": 1.7, "RPBE": 1.51, "optB86b-vdW": 1.59}}, "rates": {"about": "Each is log₁₀ of a rate in s⁻¹, as ν exp(−E/kT) with that functional's energy. ν is 6.5 THz, the frequency in a sine-shaped well of the limiting hop's r²SCAN height, length and mass. That leaves out the entropy and the number of equivalent hops, which can add two or more decades, and an error of 0.1 eV is 0.75 decades at 400 °C.", "one pair's passages over the highest saddle": {"100 °C": {"r²SCAN": 4.6, "PBEsol": 5.7, "RPBE": 5.7, "optB86b-vdW": 5.5}, "400 °C": {"r²SCAN": 8.2, "PBEsol": 8.9, "RPBE": 8.9, "optB86b-vdW": 8.8}, "800 °C": {"r²SCAN": 9.9, "PBEsol": 10.4, "RPBE": 10.3, "optB86b-vdW": 10.3}}}, "the lowest form, in r²SCAN": {"form": "The guest is on a site of Si, 0.15 Å from its centre. Empty site: Si (2.6 Å from the guest).", "guest's nearest atoms' distances, Å": {"Si": [2.49, 3.02], "Ir": [2.5, 2.55, 2.55, 2.58, 2.66, 2.77]}, "guest's Bader charge, e": 0.27, "guest's Bader volume, Å³": 12.0, "guest's moment, μB": 0.82, "relaxation volume, Å³": -4.1, "atoms around the guest (x y z from it, Å)": "Si -1.82 1.54 -0.74; Ir -0.91 -1.69 1.61; Ir -0.93 1.83 1.51; Ir -0.83 0.11 -2.41; Ir 1.92 0.06 -1.72; Ir 1.84 -1.66 0.95; Ir 1.86 1.84 0.92; Si 0.06 -3.02 -0.09; Si 0.14 3.30 -0.05; Si -2.52 0.07 2.31"}, "the highest saddle, in r²SCAN": {"on a hop in which": "an atom of Si moves 1.57 Å", "that atom's nearest atoms' distances, Å": {"Ni": [2.21], "Ir": [2.35, 2.36, 2.41, 2.41]}, "guest's nearest atoms' distances, Å": {"Si": [2.21], "Ir": [2.5, 2.53, 2.56, 2.62, 2.62, 2.66]}, "guest's Bader charge, e": 0.09, "guest's Bader volume, Å³": 11.6, "guest's moment, μB": 0.54, "relaxation volume, Å³": -2.2}, "path": {"about": "Energies here are r²SCAN's with the quicker settings, over form A, which is the lowest with the final ones. These hops can be repeated without end, and each round advances the guest by 1.63 Å along [0 1 0] on average.", "forms": {"A": {"energy, eV": 0.0, "form": "The guest is on a site of Si, 0.15 Å from its centre. Empty site: Si (2.6 Å from the guest)."}, "B": {"energy, eV": 0.34, "form": "The guest is on a site of Si, 0.18 Å from its centre. Empty or shared sites: Si (2.9 Å from the guest), Si (2.9 Å from the guest). An atom of Si lies off the sites, 2.21 Å from the guest."}}, "hops": [{"from": "A", "to": "B", "in which": "an atom of Si moves 1.57 Å", "top, eV": 0.6}, {"from": "B", "to": "A", "in which": "an atom of Si moves 1.57 Å", "top, eV": 0.6}, {"from": "A", "to": "A", "in which": "the guest moves 2.44 Å", "top, eV": 0.37}]}, "notes_on_the_results": {"doubts": ["A host atom's hop limits the path, and atoms can take wrong sites well under its top. Cycles with two host atoms on wrong sites weren't tried, so the barrier is an upper bound."]}, "run_times": ["r²SCAN relaxation of the perfect supercell, in our DFT code (96 atoms): 40 s on 16 vCPUs (AMD EPYC).", "r²SCAN single points at the full cutoff, on the fine mesh with a search for lower electronic states, and on the coarse mesh, in our DFT code, 10 runs (95 to 96 atoms): 28 to 49 s each on one H100.", "single points in PBEsol, RPBE, optB86b-vdW, in our DFT code, 4 runs (95 to 96 atoms): 10 to 183 s each on one H100.", "relaxations of a reference crystal or molecule in each functional, in our DFT code, 8 runs (1 to 8 atoms): 8 to 105 s each on 8 vCPUs (AMD EPYC).", "a search for forms and paths with the learned potential PET-OMat-S 1.0, which only proposes structures (95 atoms): 591 s on 8 vCPUs (Intel Xeon).", "a stretch of the search for the lowest path, which is many r²SCAN relaxations and elastic bands, in our DFT code (95 atoms): 490 s on one H100.", "a search for single sites' forms with the learned potential PET-OMat-S 1.0, which only proposes structures, 2 runs (95 to 96 atoms): 68 to 325 s each on 4 vCPUs (AMD EPYC, Intel Xeon).", "r²SCAN relaxations of one site, in our DFT code, 2 runs (95 to 96 atoms): 155 to 256 s each on 8 vCPUs (AMD EPYC, AMD EPYC 9755)."]}